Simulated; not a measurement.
{"formula": "Cs2HgZn2H6", "space_group": "P-1", "property": "orbital make-up of the electronic states", "method": {"name": "r²SCAN, with Löwdin's projections of the states", "program": "our DFT code", "known_error": "In our tests on 61 crystals, our DFT code and VASP agreed within 0.05 eV on a centre and 1 point on a share nine times in ten, but another choice of orbitals often changes a share by 10 to 60% of itself, and typically moves a centre by 0.1 eV, or by 0.3 for an early metal's d and 0.7 for a metal's p."}, "notes": ["Our DFT code projects the states on free atoms' orbitals, made orthogonal by Löwdin's method, and our own script averages over energy, so counts and shares are approximate.", "A shell's centre is the mean energy of the middle 80% of its filled states, over all its element's atoms, and its marks are the means around their 10% and 90% points. Its count includes its share of the bonds, so a formally empty shell has one too.", "In our tests against measurement (in arXiv:1505.05245 and arXiv:2007.11150), r²SCAN put the d states of Zn and Cd 1.6 to 3.2 eV too high.", "Energies are from the valence-band top, and states are counted down to −12 eV, or −17 for Cs 5p, Hg 5d and Zn 3d. A shell may have gaps between its marks, so its centre is a mean and needn't be a level. Weight in a distant band can pull a mark far out, and the centre too.", "The shares of the highest filled and the lowest empty state are means over any states that are degenerate with them. Those within 0.3 eV can differ, since a flatter band nearby can outweigh that state.", "The empty d shell of Cs isn't projected on, so the other atoms' shares take in part of that weight.", "These states are calculated without spin–orbit coupling, which would split Cs 5p and Hg 5d.", "The remaining notes are on the crystal's structure and ground state.", "The gap in r²SCAN is typically 20 to 30% too narrow, by our tests."], "caution": "Some of these results are doubtful; see the notes after them.", "structure": {"cell": {"a": 6.227, "b": 6.371, "c": 7.369, "alpha": 96.81, "beta": 104.87, "gamma": 116.77}, "sites": [["Cs", "2i", 0.4628, 0.7241, 0.2527], ["Hg", "1a", 0, 0, 0], ["Zn", "2i", 0.1726, 0.5693, 0.6598], ["H", "2i", 0.041, 0.3369, 0.4398], ["H", "2i", 0.1162, 0.4452, 0.8301], ["H", "2i", 0.4621, 0.7578, 0.685]], "relaxed_in": "r²SCAN", "starting_structure": "a calculated one from the Alexandria database"}, "values": {"filled_shells": {"Cs 5p": {"electrons_per_atom": 6.0, "centre_eV": -7.89, "lower_mark_eV": -8.1, "upper_mark_eV": -7.5}, "Hg 5d": {"electrons_per_atom": 10.0, "centre_eV": -5.16, "lower_mark_eV": -5.2, "upper_mark_eV": -5.1}, "Zn 3d": {"electrons_per_atom": 10.0, "centre_eV": -5.58, "lower_mark_eV": -6.2, "upper_mark_eV": -4.7}, "H 1s": {"electrons_per_atom": 1.6, "centre_eV": -2.08, "lower_mark_eV": -6.1, "upper_mark_eV": -0.6}}, "shares_within_0.3_eV_of_the_valence_band_top_percent": {"H 1s": 65, "Zn 3d": 6, "the rest": 30}, "shares_within_0.3_eV_of_the_conduction_band_bottom_percent": {"H 1s": 5, "the rest": 95}, "shares_of_the_highest_filled_state_percent": {"H 1s": 63, "Zn 3d": 5, "the rest": 31}, "shares_of_the_lowest_empty_state_percent": {"H 1s": 3, "the rest": 97}}, "ground_state": {"method": "r²SCAN", "program": "our DFT code", "energy_above_hull_meV_per_atom": 38, "magnetic_order": "none"}, "notes_on_the_results": {"notes": ["The highest energy at which Cs 5p holds most of the states is −7.66 eV, and the next band begins 1.05 eV above that.", "The rest of the states lies in shells that aren't named, such as most elements' outer s, or in no orbital, as between the atoms. At the conduction-band bottom it is so large that the named shells are a poor description. Most metals' empty p shells aren't projected on, so their neighbours' counts and shares take in part of that weight."]}, "run_times": {"this_property": ["Our DFT code, r²SCAN single point with density of states (11 atoms, 100 k-points, 880-point k-mesh for the density of states): 41 s on 16 vCPUs (Intel Xeon)."]}}